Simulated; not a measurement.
{"formula": "PdCu", "space_group": "Pm-3m", "property": "vacancy", "of": {"defect": "Cu vacancy", "charge": 0}, "method": {"name": "r²SCAN supercell, relaxed in a fixed cell", "program": "dft", "known_error": "In 25 pure metals the vacancy's energy was 0.3 eV from the measured one on average and up to 1.1 eV off; no alloy or metallic compound was checked, and of magnetic compounds only two oxides, whose O vacancies were 0.3 and 0.9 eV too high."}, "notes": ["It is in a supercell of 64 atoms that repeats every 10.3 Å.", "In the compound the chemical potential of Cu is at most its element's, and wherever it is lower, the vacancy costs less by as much."], "caution": "The crystal's structure or ground state is in some doubt; see the notes after the results.", "values": {"formation_energy_with_its_atom_put_in_its_element_eV": 1.42, "the_same_with_no_atom_moved_eV": 1.51, "element_as": "fcc Cu (space group Fm-3m)", "change_of_net_moment_muB": 0.0}, "structure": {"cell": {"a": 2.98}, "sites": [["Pd", "1a", 0, 0, 0], ["Cu", "1b", 0.5, 0.5, 0.5]], "relaxed_in": "r²SCAN", "starting_structure": "a measured one from the Crystallography Open Database"}, "ground_state": {"method": "r²SCAN", "program": "dft", "energy_above_hull_meV_per_atom": 0, "magnetic_order": "none"}, "notes_on_the_results": {"notes": ["Relaxing moves the nearest atoms: 8 Pd by 0.07 Å inwards on average; 6 Cu by 0.03 Å outwards on average.", "A learned potential (PET-OMat) gave DFT its first guess, and found no other low minimum by pushing the atoms around this vacancy.", "The remaining notes are on the crystal's structure and ground state.", "Learned potentials relaxed some other structures of this formula and put them higher, and DFT didn't calculate them, so one may still be lower."]}, "run_times": {"this_property": ["The learned potential PET-OMat, relaxations of a supercell with a vacancy (63 atoms, 1 defect position): 24 s on 16 vCPUs (Intel Xeon).", "r²SCAN relaxation in a fixed cell, 2 runs (3×3×3 k-mesh): 1.9 min (63 atoms, 3 steps) and 2.2 min (64 atoms, 4 steps) on 16 vCPUs (AMD EPYC).", "r²SCAN single point, 3 runs (63 atoms): from 98 s to 3.5 min (both of those: 3×3×3 k-mesh, spin-polarised) on 16 vCPUs (AMD EPYC), summing to 7.0 min.", "r²SCAN single point, 3 runs: from 2 s (2 atoms, 864 k-points) to 60 s (63 atoms, 3×3×3 k-mesh) on 4 vCPUs (AMD EPYC), summing to 66 s.", "Together these used 3.2 vCPU-hours.", "Its runs, timed or not, include those on the perfect crystal, but not any shared ones behind its element's energy."]}}